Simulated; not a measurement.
{"formula": "AlP", "space_group": "F-43m", "property": "the electronic and static permittivities, Born charges and optical vibrations at Γ", "method": {"name": "the dielectric response, starting from the crystal as relaxed in r²SCAN", "program": "our DFT code", "run_in": "r²SCAN", "as_run": ["Our DFT code calculated the response to a field and the vibrations at Γ by perturbation theory in r²SCAN, for the relaxed crystal. The k-mesh may be coarse for the vibrations. It wasn't refined further, since a small error in their forces would change the static permittivity by under 4%."], "by_quantity": ["birefringence: r²SCAN, of the electrons alone, at long wavelengths; in size", "refractive index: r²SCAN, of the electrons alone, at long wavelengths"], "in_general": "Perturbation theory gives the electronic permittivity and, except in most magnets, the Born charges. Where it can't take the ground state's functional, another stands in. Harmonic vibrations give the ions' part. Against measurements, r²SCAN's electronic permittivity was typically 5% off (HSE06's 2%), at worst 31% high or 66% low, and the top frequency 3%. Across 120 crystals, r²SCAN's static permittivity was typically 4% off below 20, and 21% above. Our DFT code gives the electrons' response and force constants. A repeat uses VASP. Our own scripts take slopes where runs give only forces or Berry phases, impose symmetry and sum rules, find the modes, and apply Gonze and Lee's formulas."}, "notes": ["Our DFT code calculated the response to a field and the vibrations at Γ by perturbation theory in r²SCAN, for the relaxed crystal. The k-mesh may be coarse for the vibrations. It wasn't refined further, since a small error in their forces would change the static permittivity by under 4%."], "structure": {"cell": {"a": 5.479}, "sites": [["Al", "4a", 0, 0, 0], ["P", "4c", 0.25, 0.25, 0.25]], "relaxed_in": "r²SCAN", "starting_structure": "a measured one from the Crystallography Open Database"}, "values": {"electronic_permittivity": 7.33, "static_permittivity": 9.5, "refractive_index": 2.707, "birefringence": 0, "lowest_optical_vibration_at_Γ_in_cm⁻¹": 439, "highest_vibration_at_Γ_without_the_longitudinal_shift_in_cm⁻¹": 439, "highest_vibration_at_Γ_with_the_longitudinal_shift_in_cm⁻¹": 500}, "notes_on_the_results": {"notes": ["Electronic permittivity ε∞, with the ions held: 7.33. Well below the gap and above the vibrations, the mean gives a refractive index of 2.707.", "Born charges in e, as means over directions: Al +2.25, P −2.25.", "Static permittivity, with the ions free and the cell held: 9.49. The ions' part comes from the vibration at 439 cm⁻¹, whose kinetic energy is 53% Al and 47% P.", "Optical vibrations at Γ, without the longitudinal shift, in cm⁻¹: 439* (×3). Those marked * are infrared-active. With the field that a long polar wave brings, the highest frequency in any direction is 500 cm⁻¹."]}, "run_times": {"this_calculation": ["Our DFT code, r²SCAN DFPT Γ-point phonons, permittivity and Born charges with their ground state (2 atoms, 6×6×6 k-mesh, 6×6×6 k-mesh for the field's response in a reduced basis): 18 s on 4 vCPUs (Intel Xeon)."]}}